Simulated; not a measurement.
{"material": "Ta(110) on LiAlO₂(100) (γ-LiAlO₂ structure)", "family": "metal films on oxides and halides", "design": {"metal": "Ta(110)", "substrate": "LiAlO2(100)"}, "interface": "Ta(110) on LiAlO₂(100) (γ-LiAlO₂ structure)", "metal_structure": "bcc", "model": "A clean film on a clean face, at 0 K. It is strained to a common cell with at least six of its atoms to a layer, and never to a smaller one or a multiple of that, even where the two lattices match, so it usually meets the face at many different sites. The work of adhesion is the work to part them, or twice the metal's surface energy if that is less. The contact angle follows from it by the Young–Dupré equation.", "method": "r²SCAN+rVV10 with PAW, in the DFT code. The learned potential PET-MAD searched for the face's reconstruction and the film's placing, and DFT relaxed the lowest that it found, with the ceramic's lower half held and the film's outer layers rigid. There is no dipole correction. The search had left different reconstructions on the slab's top and its underside, and the film was laid on each. The first is the top's, and the second is the underside's, copied to the top. The work is counted from the more stable interface, which is the second, to the lower of the two bare slabs and of the two free films. The structures, the distances and the work before the sides relax are that interface's. The ceramic's surface energy is that of a slab with the lower of those two reconstructions on both sides, by r²SCAN+rVV10, with its own PAW datasets and a smooth cutoff centred on 540 eV. The metal's surface energy is for the film's own strain, by r²SCAN+rVV10, with its own PAW datasets and a smooth cutoff centred on 330 eV. The crystal was strained in the plane as the film is, and its planes' spacing was relaxed. A slab of eight such planes, with one cell in the plane and so no room to reconstruct, was relaxed, and counted from that crystal. With no strain that method gives 2.85 J/m², against 2.86 at 450 eV in the DFT code. Each material's crystal and the ceramic's surface energy were calculated once beforehand, and aren't among this design's timed runs. The crystals are from the DFT code.", "check_against_measurements": {"summary": "The work of adhesion was compared with published wetting, mostly read at second hand (Harding 1970, Ogino 1973, Li 1992, Gladkikh 2015, and others). Nearly all is of liquid drops, whose works were divided by 0.78, the median ratio of the liquids' measured tensions to the calculated surface energies. On 46 pairs, changes were 0.73 J/m² off, against 0.84 for predicting none, but changes of substrate alone were no better than predicting none, and Fe, Co and Ni on silica came out about 1 J/m² too low. So the least change is supported only for a change of metal. A single contact angle, fitted to all pairs, does better, at 0.60. Pairs that reacted in the laboratory were left out, though some are allowed here, such as Ti on MgO. The angle was not scored, and the height and the barrier are unchecked. Three pairs that were found later, on Y₂O₃ and BaTiO₃, were missed by 0.4 to 0.6 J/m², and leave those figures nearly as they are. Only 16 of the listed crystals were compared, so the rest are unchecked, as are films of Sb, Bi and compounds.", "properties": {"work of adhesion": {"bar": "missed, with an error in a change of 0.73 J/m² where at most 0.45 was allowed, and 73% of signs right where 80% were needed", "least_change_taken_as_resolved": "0.8 J/m²"}}, "failed": {"a work of adhesion's change between two substrates": "an error in a change of 0.68 J/m², against a bar of 0.45 and 0.60 for predicting no change"}}, "caution": "Some of these results are doubtful; see the notes after them.", "work_of_adhesion_J_per_m2": 1.64, "work_to_part_J_per_m2": 1.64, "work_to_part_before_sides_relax_J_per_m2": 3.34, "work_to_part_by_PET_MAD_J_per_m2": null, "given_back_as_sides_relax_J_per_m2": {"film": 0.39, "ceramic": 1.31}, "contact_angle_degrees": 114, "metal_surface_energy_J_per_m2": 2.8, "ceramic_surface_energy_mean_of_both_faces_J_per_m2": 1.15, "first_layer_above_highest_ceramic_atom_angstrom": 2.19, "first_layer_to_nearest_ceramic_atom": {"Ta–O": {"least_angstrom": 2.01, "mean_angstrom": 2.78, "film_atoms": 9, "film_atoms_near_the_least": 4, "near_means_within_angstrom": 0.35}, "Ta–Al": {"least_angstrom": 2.8, "mean_angstrom": 3.14, "film_atoms": 9, "film_atoms_near_the_least": 5, "near_means_within_angstrom": 0.35}, "Ta–Li": {"least_angstrom": 2.82, "mean_angstrom": 3.26, "film_atoms": 9, "film_atoms_near_the_least": 3, "near_means_within_angstrom": 0.35}}, "in_the_top_angstrom_of_a_cell_of_the_bare_face": "4 O, 2 Li and 2 Al, for the reconstruction under the film", "area_angstrom2": 64.1, "film_principal_strains": [-0.0074, -0.0654], "angle_as_laid_between_film_shortest_in_plane_bond_and_face_shortest_repeat_degrees": 31.2, "k_mesh": [5, 2, 1], "electron_barrier_with_HSE06_edges_eV": 2.17, "ceramic_HSE06_gap_on_its_mesh_eV": 6.6, "barrier_range_over_the_middle_atoms_eV": 0.64, "barrier_definition": "The bulk's HSE06 conduction edge, lined up on the electrostatic potential at the slab's middle atoms, less the slab's r²SCAN+rVV10 Fermi level. The range is the span of those atoms' line-ups. That span is between single sites of a thin, relaxed slab, and isn't the mean's error. In 173 test designs the innermost atoms alone moved the mean by at most about 0.25 eV.", "crystals": ["LiAlO₂ is indexed in P41212, with a = 5.143 Å, c = 6.233 Å, as DFT relaxed it. It started from the Crystallography Open Database's entry 4002659, which PET-MAD relaxed first."], "structure_relaxed_by_PET_MAD": {"cell_angstrom": [[5.143, 0.0, 0.0], [0.0, 12.466, 0.0], [0.0, 0.0, 29.018]], "elements": ["O", "O", "Al", "Al", "Li", "Li", "O", "O", "O", "O", "Li", "Li", "Al", "Al", "O", "O", "O", "O", "Al", "Al", "Li", "Li", "O", "O", "O", "O", "Li", "Li", "Al", "Al", "O", "O", "O", "O", "Al", "Al", "Li", "Li", "O", "O", "O", "O", "Li", "Li", "Al", "Al", "O", "O", "O", "O", "Al", "Al", "Li", "Li", "O", "O", "O", "O", "Li", "Li", "Al", "Al", "O", "O", "Ta", "Ta", "Ta", "Ta", "Ta", "Ta", "Ta", "Ta", "Ta", "Ta", "Ta", "Ta", "Ta", "Ta", "Ta", "Ta", "Ta", "Ta", "Ta", "Ta", "Ta", "Ta", "Ta", "Ta", "Ta", "Ta", "Ta", "Ta", "Ta", "Ta", "Ta", "Ta", "Ta", "Ta", "Ta", "Ta"], "positions_angstrom": [[3.556, 4.711, 5.5], [3.556, 10.944, 5.5], [1.791, 1.472, 5.856], [1.791, 7.705, 5.856], [1.772, 4.626, 5.553], [1.772, 10.859, 5.553], [3.462, 1.396, 5.662], [3.462, 7.628, 5.662], [0.86, 0.061, 5.994], [0.86, 6.294, 5.994], [4.214, 3.12, 5.992], [4.214, 9.353, 5.992], [4.23, 12.344, 6.153], [4.23, 6.111, 6.153], [1.057, 2.955, 6.252], [1.057, 9.188, 6.252], [4.117, 6.112, 7.959], [4.117, 12.345, 7.959], [0.855, 3.137, 8.02], [0.855, 9.37, 8.02], [0.889, 12.423, 8.099], [0.889, 6.19, 8.099], [4.273, 3.225, 8.186], [4.273, 9.458, 8.186], [1.718, 4.545, 8.563], [1.718, 10.778, 8.563], [3.53, 1.558, 8.671], [3.53, 7.791, 8.671], [3.472, 4.675, 8.729], [3.472, 10.908, 8.729], [1.504, 1.688, 8.777], [1.504, 7.921, 8.777], [3.638, 4.786, 10.489], [3.623, 11.033, 10.483], [1.691, 1.565, 10.56], [1.662, 7.791, 10.536], [1.642, 4.672, 10.588], [1.611, 10.914, 10.611], [3.44, 1.433, 10.745], [3.407, 7.659, 10.711], [0.85, 0.153, 11.2], [0.855, 6.35, 11.121], [4.239, 3.128, 11.26], [4.13, 9.352, 11.195], [4.235, -0.027, 11.311], [4.244, 6.225, 11.263], [1.15, 2.998, 11.443], [1.033, 9.204, 11.392], [4.077, 6.111, 13.01], [3.953, 12.252, 13.042], [1.012, 3.154, 13.209], [0.733, 9.284, 13.132], [0.979, 0.045, 13.326], [0.912, 6.227, 13.185], [4.392, 3.279, 13.317], [4.107, 9.439, 13.206], [1.803, 4.636, 13.84], [1.513, 10.71, 13.863], [3.617, 1.522, 13.688], [3.345, 7.74, 13.695], [3.612, 4.734, 13.982], [3.368, 10.864, 13.984], [1.776, 1.805, 14.062], [1.406, 7.865, 13.944], [6.461, 7.754, 15.947], [4.098, 6.288, 16.426], [6.863, 4.894, 16.067], [5.985, 10.575, 16.061], [3.705, 9.12, 16.45], [5.162, 13.235, 16.525], [8.141, 11.868, 16.608], [4.535, 15.984, 16.442], [7.349, 14.541, 16.062], [7.803, 7.038, 18.695], [5.503, 5.591, 18.708], [3.185, 4.283, 18.714], [7.26, 9.796, 18.702], [4.988, 8.348, 18.721], [6.642, 12.567, 18.801], [4.422, 11.129, 18.78], [6.056, 15.316, 18.728], [3.762, 13.971, 18.767], [6.367, 7.703, 21.188], [4.082, 6.318, 21.188], [6.939, 4.933, 21.188], [5.796, 10.473, 21.188], [3.51, 9.088, 21.188], [5.224, 13.244, 21.188], [8.082, 11.858, 21.188], [4.653, 16.014, 21.188], [7.51, 14.629, 21.188], [7.796, 7.011, 23.518], [5.51, 5.625, 23.518], [3.224, 4.24, 23.518], [7.224, 9.781, 23.518], [4.939, 8.396, 23.518], [6.653, 12.551, 23.518], [4.367, 11.166, 23.518], [6.082, 15.321, 23.518], [3.796, 13.936, 23.518]]}, "structure_relaxed_by_DFT": {"cell_angstrom": [[5.143, 0.0, 0.0], [0.0, 12.466, 0.0], [0.0, 0.0, 29.018]], "elements": ["O", "O", "Al", "Al", "Li", "Li", "O", "O", "O", "O", "Li", "Li", "Al", "Al", "O", "O", "O", "O", "Al", "Al", "Li", "Li", "O", "O", "O", "O", "Li", "Li", "Al", "Al", "O", "O", "O", "O", "Al", "Al", "Li", "Li", "O", "O", "O", "O", "Li", "Li", "Al", "Al", "O", "O", "O", "O", "Al", "Al", "Li", "Li", "O", "O", "O", "O", "Li", "Li", "Al", "Al", "O", "O", "Ta", "Ta", "Ta", "Ta", "Ta", "Ta", "Ta", "Ta", "Ta", "Ta", "Ta", "Ta", "Ta", "Ta", "Ta", "Ta", "Ta", "Ta", "Ta", "Ta", "Ta", "Ta", "Ta", "Ta", "Ta", "Ta", "Ta", "Ta", "Ta", "Ta", "Ta", "Ta", "Ta", "Ta", "Ta", "Ta"], "positions_angstrom": [[3.556, 4.711, 5.5], [3.556, 10.944, 5.5], [1.791, 1.472, 5.856], [1.791, 7.705, 5.856], [1.772, 4.626, 5.553], [1.772, 10.859, 5.553], [3.462, 1.396, 5.662], [3.462, 7.628, 5.662], [0.86, 0.061, 5.994], [0.86, 6.294, 5.994], [4.214, 3.12, 5.992], [4.214, 9.353, 5.992], [4.23, 12.344, 6.153], [4.23, 6.111, 6.153], [1.057, 2.955, 6.252], [1.057, 9.188, 6.252], [4.117, 6.112, 7.959], [4.117, 12.345, 7.959], [0.855, 3.137, 8.02], [0.855, 9.37, 8.02], [0.889, 12.423, 8.099], [0.889, 6.19, 8.099], [4.273, 3.225, 8.186], [4.273, 9.458, 8.186], [1.718, 4.545, 8.563], [1.718, 10.778, 8.563], [3.53, 1.558, 8.671], [3.53, 7.791, 8.671], [3.472, 4.675, 8.729], [3.472, 10.908, 8.729], [1.504, 1.688, 8.777], [1.504, 7.921, 8.777], [3.638, 4.782, 10.484], [3.62, 11.028, 10.479], [1.693, 1.563, 10.562], [1.665, 7.785, 10.535], [1.651, 4.666, 10.602], [1.613, 10.906, 10.624], [3.444, 1.426, 10.725], [3.413, 7.652, 10.68], [0.852, 0.15, 11.203], [0.861, 6.342, 11.117], [4.236, 3.13, 11.267], [4.126, 9.346, 11.189], [4.231, -0.033, 11.31], [4.244, 6.222, 11.256], [1.166, 2.996, 11.445], [1.027, 9.196, 11.376], [4.075, 6.119, 12.993], [3.934, 12.248, 13.03], [1.005, 3.153, 13.212], [0.715, 9.273, 13.115], [0.97, 0.048, 13.302], [0.908, 6.227, 13.162], [4.387, 3.293, 13.277], [4.094, 9.431, 13.177], [1.808, 4.628, 13.847], [1.485, 10.702, 13.833], [3.579, 1.535, 13.658], [3.34, 7.731, 13.688], [3.636, 4.746, 13.988], [3.341, 10.849, 13.964], [1.737, 1.811, 14.087], [1.398, 7.87, 13.942], [6.46, 7.747, 15.949], [4.104, 6.295, 16.438], [6.86, 4.908, 16.024], [5.991, 10.564, 16.041], [3.674, 9.122, 16.448], [5.195, 13.263, 16.453], [8.191, 11.854, 16.569], [4.573, 16.007, 16.448], [7.422, 14.554, 16.096], [7.818, 7.043, 18.715], [5.516, 5.619, 18.721], [3.209, 4.274, 18.718], [7.269, 9.793, 18.709], [4.981, 8.381, 18.735], [6.656, 12.583, 18.789], [4.433, 11.148, 18.777], [6.076, 15.336, 18.735], [3.796, 13.959, 18.771], [6.38, 7.716, 21.146], [4.094, 6.331, 21.146], [6.951, 4.946, 21.146], [5.809, 10.486, 21.146], [3.523, 9.101, 21.146], [5.237, 13.257, 21.146], [8.094, 11.872, 21.146], [4.666, 16.027, 21.146], [7.523, 14.642, 21.146], [7.808, 7.024, 23.476], [5.523, 5.638, 23.476], [3.237, 4.253, 23.476], [7.237, 9.794, 23.476], [4.951, 8.409, 23.476], [6.666, 12.564, 23.476], [4.38, 11.179, 23.476], [6.094, 15.334, 23.476], [3.809, 13.949, 23.476]]}, "notes_on_the_results": {"warnings": ["The ceramic's top, from which the height is taken, is at its highest O, and 0.36 Å above the bare face's. Of the atoms in its outer 1 Å, 4 of 8 O have risen by 0.22 to 0.36 Å, 3 of 4 Al have risen by 0.12 to 0.63 Å and 1 of 4 Li has sunk by 0.12 Å. The rest have kept their heights within 0.1 Å.", "The film lies on a reconstruction that, when bare, is 0.44 J/m² above the other. The work to part assumes that the face has time to rebuild as it's bared, and would be 2.08 J/m² if it hadn't. A film that is laid cold may stay on the lower reconstruction, where it takes 1.22 J/m² to part.", "The face's reconstructions come from short searches, so the film or the bare face may prefer yet another.", "To fit the cell, the film's area is reduced by over 5%. The metal's surface energy is that strained film's. The comparison with measurements used unstrained ones, so it doesn't test this one.", "The work to part, the contact angle and any cap on the work of adhesion are the strained film's too. A thick film or a drop would shed the strain, and its values would need a less strained cell."], "why_null": "work_to_part_by_PET_MAD_J_per_m2 wasn't calculated for the slabs that give the work to part."}, "run_times": ["search of a film's placings with PET-MAD (100 atoms): 98 s on 16 vCPUs (Intel Xeon).", "r²SCAN+rVV10 relaxation of a slab, 5 runs (36 to 100 atoms): 43 to 414 s each on 16 vCPUs (AMD EPYC, Intel Xeon).", "r²SCAN+rVV10 single point of a bare slab, 2 runs (64 atoms): 22 to 59 s each on 16 vCPUs (Intel Xeon).", "r²SCAN+rVV10 single point of a bare film in the DFT code, 2 runs (36 atoms): 47 to 78 s each on 16 vCPUs (Intel Xeon).", "r²SCAN+rVV10 single point of a joined cell, 2 runs (100 atoms): 67 to 298 s each on 16 vCPUs (AMD EPYC, Intel Xeon).", "r²SCAN+rVV10 single point of a crystal (16 atoms): 6 s on 16 vCPUs (Intel Xeon).", "HSE06 single point of a crystal (16 atoms): 14 s on 16 vCPUs (Intel Xeon).", "search of a film's placings with PET-MAD (100 atoms): 105 s on 16 vCPUs (AMD EPYC).", "r²SCAN+rVV10 relaxation of a joined cell (100 atoms): 650 s on 16 vCPUs (Intel Xeon).", "r²SCAN+rVV10 relaxation of a bare slab, 2 runs (64 atoms): 89 to 188 s each on 16 vCPUs (Intel Xeon).", "r²SCAN+rVV10 relaxation of a bare film in the DFT code, 2 runs (36 atoms): 467 to 771 s each on 16 vCPUs (Intel Xeon).", "r²SCAN+rVV10 relaxation of a metal's crystal and slab, 2 runs (8 atoms): 22 to 76 s each on 16 vCPUs (AMD EPYC, Intel Xeon)."]}